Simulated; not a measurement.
{"formula": "C8H4MnO4", "space_group": "P2/c", "property": "magnetic ordering temperature, exchange couplings and magnons", "method": {"name": "r²SCAN+rVV10 fit to collinear orders' energies, with a classical Monte Carlo", "program": "The DFT code and UppASD 6.0.2", "known_error": "On insulators in our tests, it came within a quarter of the measured ordering temperature for 8 of 17, and was mostly too high."}, "notes": ["The couplings are from the energies of collinear orders, with the relaxed crystal held. 15 runs were made, in cells of up to 68 atoms. The k-meshes have 15 to 30 points.", "The Curie–Weiss temperature is much rougher than an ordering temperature, and can have the wrong sign where couplings compete.", "A coupling's neighbours are the number of such pairs that an atom of its first site has, on average.", "With the same couplings, quantum spins S would have mean-field and Curie–Weiss temperatures (S + 1)/S times as large as these classical ones.", "For Cr, Mn, Fe and Ni, r²SCAN's couplings are about 1.2 to 2.2 times too strong (judging by Alaei et al., arXiv:2504.15764). Classical spins order too low, which partly hides that in the temperature.", "The remaining notes are on the crystal's structure and ground state.", "Without a U, the gap in r²SCAN+rVV10 of a compound with moments on an open d shell can be several times too narrow.", "r²SCAN+rVV10 can choose the wrong magnetic order, or give one to a crystal that really has none."], "caution": "Some of these results are doubtful; see the notes after them.", "structure": {"cell": {"a": 4.643, "b": 13.312, "c": 6.166, "beta": 114.97}, "sites": [["Mn", "2e", 0, 0.0548, 0.25], ["H", "4g", 0.2707, 0.492, 0.9076], ["H", "4g", 0.4499, 0.3292, 0.4378], ["C", "4g", 0.1541, 0.4211, 0.8384], ["C", "4g", 0.1568, 0.239, 0.8396], ["C", "4g", 0.3082, 0.3308, 0.9252], ["C", "4g", 0.3441, 0.1477, 0.9603], ["O", "4g", 0.2015, 0.0697, 0.9876], ["O", "4g", 0.3598, 0.1547, 0.4576]], "relaxed_in": "r²SCAN+rVV10", "starting_structure": "a measured one from the Crystallography Open Database"}, "values": {"neel_temperature_K": 25, "mean_field_temperature_K": 53, "curie_weiss_temperature_K": -13, "model_keeps_the_order": true, "magnon_bandwidth_meV": 7.7, "fastest_magnon_speed_km_per_s": 2.2, "mean_spins_with_what_they_induce_μB": {"Mn": 5.0}, "chief_couplings": [{"pair": "Mn–Mn", "distance_Å": 3.41, "neighbours": 2, "spins": "parallel", "J_meV": 2.66}, {"pair": "Mn–Mn", "distance_Å": 4.59, "neighbours": 2, "spins": "opposed", "J_meV": -2.01}, {"pair": "Mn–Mn", "distance_Å": 4.64, "neighbours": 2, "spins": "opposed", "J_meV": -2.22}, {"pair": "Mn–Mn", "distance_Å": 5.95, "neighbours": 2, "spins": "opposed", "J_meV": -0.06}, {"pair": "Mn–Mn", "distance_Å": 6.17, "neighbours": 2, "spins": "parallel", "J_meV": -0.06}]}, "ground_state": {"method": "r²SCAN+rVV10", "program": "dft", "energy_above_hull_meV_per_atom": 187, "magnetic_order": "antiferromagnetic"}, "notes_on_the_results": {"notes": ["They are fitted to E = −Σ J e·e over pairs of unit vectors, so a positive J favours parallel spins. There are 6 couplings, out to 12.2 Å, which take in those of longer bonds. Of the couplings, 1 is too small to tell from none, and taken as none. The fit has no separate term for one bond within that reach. The fit misses the energies by 0.00 meV per spin, where those energies span 9.9 meV per spin.", "All of one atom's couplings add up to: Mn +13.8 meV. In such a sum each counts as positive where it favours this order. In the model, parallel spins lie 8.6 meV per spin above this order, with the structure held.", "In the model this order is stable against every small turn, so no spiral, canting or other order lies lower.", "In one direction its order has next to no stiffness, since its layers or chains are hardly coupled or since couplings cancel, and a lone layer or chain of such spins never quite orders. So the Monte Carlo's figure is only an estimate: the temperature at which the order spreads across the finite sample that was simulated, or across one of its layers. Whether and where the real crystal orders would depend on its anisotropy and on quantum fluctuations, which are left out.", "The magnons are from linear spin-wave theory without anisotropy. The long waves' speed in the slowest direction couldn't be settled."]}, "run_times": {"this_property": ["r²SCAN+rVV10 single point, 15 runs (spin-polarised): from 9 s (68 atoms, 15 k-points) to 19 s (68 atoms, 20 k-points) on 16 vCPUs (AMD EPYC), summing to 3.9 min.", "UppASD, classical Heisenberg Monte Carlo temperature scan with the model's ground state and spin waves (4 spins and 20 couplings per cell, supercells of some thousands of spins): 37 s on 16 vCPUs (AMD EPYC).", "Together these used 72 vCPU-minutes."]}}